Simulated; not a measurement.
{"formula": "BaF3", "space_group": "R-3m", "property": "band gap", "method": {"name": "HSE06, without phonons or spin–orbit coupling", "program": "dft", "known_error": "We have no test on such magnets, and in our tests on 44 magnetic insulators of 3d metals HSE06 missed the measured gap by 0.7 eV on average."}, "notes": ["Whether the gap is direct is judged in the zone of the magnetic cell, which is twice as large as the crystal's primitive cell and folds its bands.", "The remaining notes are on the crystal's structure and ground state.", "r²SCAN can choose the wrong magnetic order, or give one to a crystal that really has none."], "caution": "The crystal's structure or ground state is in some doubt; see the notes after the results.", "structure": {"cell": {"a": 4.618, "c": 9.786}, "sites": [["Ba", "3a", 0, 0, 0], ["F", "3b", 0, 0, 0.5], ["F", "6c", 0, 0, 0.2732]], "relaxed_in": "r²SCAN", "starting_structure": "a calculated one from the Materials Project"}, "values": {"band_gap_eV": 2.97, "gap_type": "indirect, but nearly direct", "least_direct_gap_eV": 2.99, "sizes_of_the_largest_moments_within_atomic_spheres_μB": {"F": 0.68}}, "ground_state": {"method": "r²SCAN", "program": "dft", "energy_above_hull_meV_per_atom": 13, "band_gap_eV": 1.69, "magnetic_order": "antiferromagnetic", "kind_of_order_is_decided_in_this_method": false}, "notes_on_the_results": {"notes": ["The remaining notes are on the crystal's structure and ground state.", "The crystal's relaxation began in space group I4/mmm with 4 atoms in the primitive cell, and didn't keep that symmetry.", "The magnetic order is undecided, since the lowest states are too close to rank with confidence.", "The gap depends on the order: in r²SCAN and on the same k-points, another state, with a net moment of 1.0 μB per formula unit, has a gap that is 0.25 eV narrower."]}, "run_times": {"this_property": ["HSE06 single point with band energies (8 atoms, 75 k-points, bands at 13 k-points, spin-polarised): 27 s on 16 vCPUs (AMD EPYC)."]}}